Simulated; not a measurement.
{"fragment": "CCN", "formula": "C2N", "face": "Rh(111)", "about": "Part of a survey of atoms and small clusters of C, B, Si and P, some with N or O, which a precursor or co-reactant might leave in the thermal atomic layer deposition of Rh on itself. The slab was cut from the crystal at rev-vdW-DF2's lattice (a = 3.811 Å), and is 6.6 Å thick, with its lowest 50% of atoms held. In rev-vdW-DF2's tests of this slab with Cl, CO and an adatom, a finer k-mesh than the energies' moved an energy of adsorption by up to 0.01 eV (0.6%), a wider cell (where the site was the same) by 0.04 eV (2.1%), and more held layers by 0.06 eV (3.0%), where the percentages are of those energies' mean size. The clean slab has no moment in rev-vdW-DF2, but r²SCAN+rVV10 has a magnetic state that is 3 meV an atom lower, which isn't used.", "method": "Plane-wave PAW DFT. rev-vdW-DF2 made the structures and vibrations, from starts that learned potentials proposed, and r²SCAN+rVV10, optB88-vdW and RPBE are single points on those structures. optB88-vdW is close kin to rev-vdW-DF2, so their agreement shows little, and RPBE has no dispersion, so it binds large fragments too weakly. A star marks what is adsorbed. Each fragment is alone in its cell on a clean face, where a film that grows is crowded and rough. Energies are electronic, with no zero-point energy unless they say so. The slab is Rh64, with its lowest 32 atoms held, in a cell of 1.01 nm² by 22.5 Å, with a dipole correction. Its k-mesh is 2×2 shifted for structures and 3×3 shifted for energies, which are extrapolated from a Gaussian smearing of 0.2 eV. Each energy had a search for lower electronic states. rev-vdW-DF2's also tested for a magnet, and the other methods have spin only where it found one. Free molecules and solids were relaxed in rev-vdW-DF2 too, in cells and meshes of their own, and each method has one cutoff for them and the slab. Atoms count as bonded within 1.22 times the sum of their covalent radii plus 0.1 Å, and hollows of different stacking aren't told apart. Wavenumbers are with the slab held still, so by the reduced mass the stretch of a bond to one of its atoms is too low, by up to about half where that atom is much the lighter.", "search": "The learned potential PET-MAD relaxed 112 starts, which were made by docking it at random sites. It then tried 64 changes to the lowest. Another learned potential relaxed 144 more starts. DFT relaxed 3 of the proposed structures.", "known_errors": ["Against 9 binding energies of H, O and small molecules on Ru, Rh and Ir, derived from measurements, the mean absolute error was 0.33 eV (29% of the mean size) in rev-vdW-DF2, 0.49 (43%) in r²SCAN+rVV10, 0.33 (29%) in optB88-vdW and 0.29 (25%) in RPBE. In rev-vdW-DF2, all of them were too strong. RPBE's error is mostly that of NH₃ and two alkanes, which it binds too weakly or not at all. In rev-vdW-DF2, 7 differences between them of over 0.2 eV (0.61 on average) were 25% off, and 100% had the right sign. So rev-vdW-DF2 missed our pass mark (0.2 eV and 25%, with differences under 50% off and 85% right in sign). Trends between faces are barely tested. No measured case had a halogen, a precursor or a large ligand, or was on Mo or a compound.", "No measured case had B, Si, P, a bare cluster or a C–C scission, and the error in an energy of formation grows with each atom.", "A random 75 early fragments were searched again, about three times as hard and from another seed. In rev-vdW-DF2 that found a state over 0.1 eV lower (3% of a mean formation energy) in 6 of them, by at most 0.8 eV. The larger ones among them had had about 50 to 65 starts on PET-MAD, where later ones have 112."], "first_starts_that_became_something_else_on_PET-MAD": {"cyclo[CCN]*": 2, "CNC*": 1}, "formation_energy_eV": {"reaction": "2 CH4(g) + NH3(g) → CCN* + 5.5 H2(g)", "rev-vdW-DF2": 3.7, "r²SCAN+rVV10": 4.1, "optB88-vdW": 3.62, "RPBE": 4.28, "range": "0.66 eV, 17% of their mean size (0.48 eV without RPBE)", "signs": "agree"}, "in_rev-vdW-DF2": {"bonded": "C to 3 Rh", "bonds_to_the_slab_Å": {"C1–Rh(s)": [1.99, 1.99, 1.99]}, "own_bonds_Å": {"C1–C2": 1.4, "C2–N3": 1.17}, "bader_charge_e": -0.45, "bader_charges_e": {"C1": -0.26, "C2": 0.84, "N3": -1.03}, "work_function_eV": {"clean": 5.43, "with_it": 6.26}, "d_band_centre_of_the_bonded_atoms_when_clean_eV": -1.77, "largest_move_of_a_slab_atom_Å": 0.1, "wavenumbers_cm-1": "62 63 316 341 344 533 535 1106 2143", "poses_and_their_eV_above_it_on_the_structures_mesh": [["C to 3 Rh", 0.0], ["C to 3 Rh", 0.06], ["C to 3 Rh (×2); N to 1 Rh", 0.51]], "structure_Å": "C1 0.00 0.00 1.26; C2 0.00 0.00 2.65; N3 -0.01 0.01 3.83; Rh(s) 1.39 -0.80 0.08; Rh(s) -0.01 1.61 0.08; Rh(s) -1.40 -0.79 0.08"}, "run_times": ["a search for a fragment's poses with the learned potential PET-MAD (67 atoms): 521 s on 16 vCPUs (Intel Xeon).", "relaxations with a learned potential, and not DFT (67 atoms): 18 s on one shared H100.", "rev-vdW-DF2 relaxation of a slab, 4 runs (64 to 67 atoms): 27 to 253 s each on 16 vCPUs (AMD EPYC, Intel Xeon).", "rev-vdW-DF2 single point on a slab, with a search for lower electronic states, 3 runs (64 to 67 atoms): 21 to 388 s each on 16 vCPUs (AMD EPYC, Intel Xeon).", "r²SCAN+rVV10 single point on a slab, with a search for lower electronic states, 2 runs (64 to 67 atoms): 103 to 135 s each on 16 vCPUs (AMD EPYC).", "optB88-vdW single point on a slab, with a search for lower electronic states, 2 runs (64 to 67 atoms): 43 to 53 s each on 16 vCPUs (AMD EPYC).", "RPBE single point on a slab, with a search for lower electronic states, 2 runs (64 to 67 atoms): 26 to 40 s each on 16 vCPUs (AMD EPYC).", "rev-vdW-DF2 force constants of an adsorbate by finite differences in the DFT code (67 atoms): 843 s on 16 vCPUs (Intel Xeon)."]}